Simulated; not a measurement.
{"formula": "TlMnCrCl6", "space_group": "P312", "property": "refractive index and optical absorption", "method": {"name": "r²SCAN+U+rVV10 by independent particles, moved to HSE06's gap, without excitons, local fields, phonons or spin–orbit coupling", "program": "dft", "known_error": "We have no test on magnets, and in our tests on 54 other crystals with direct gaps over 1.2 eV, it missed the refractive index measured below the gap by 3% on average."}, "notes": ["In a magnet one shift for all transitions is crude, and those within an ion's own shell, which colour many such crystals, are missing. If p, d or f levels of Tl form a band edge, spin–orbit coupling mixes them, which can brighten a weak or forbidden transition, though not one that parity forbids, and can shrink the spread between polarisations.", "The onsets share the error of HSE06's gap. In our tests on 44 magnetic insulators of 3d metals, HSE06 missed the measured gap, mostly an edge of absorption, by 0.7 eV on average, and was usually too wide.", "Coordinates of k are in the reciprocal axes of the conventional cell.", "The remaining notes are on the crystal's structure and ground state.", "In our tests on five chlorides and bromides, the gap in r²SCAN with a U was up to 1.5 eV too narrow.", "r²SCAN+U+rVV10 can choose the wrong magnetic order, or give one to a crystal that really has none."], "caution": "The crystal's structure or ground state is in some doubt; see the notes after the results.", "values": {"refractive_index_at_long_wavelengths": 1.89, "electronic_permittivity": 3.56, "refractive_index_at_589_nm": 1.95, "refractive_index_at_589_nm_by_polarisation": {"across c": 1.94, "along c": 1.97}, "birefringence_at_long_wavelengths": 0.019, "birefringence_at_589_nm": 0.026, "abbe_number": 17, "onset_of_direct_absorption_at_1_per_μm_eV": 3.04, "onset_above_band_gap_eV": 0.3, "onset_of_direct_absorption_at_10_per_μm_eV": 3.94, "direct_absorption_at_589_nm_per_μm": 0, "efficiency_of_an_ideal_solar_cell_0.5_μm_thick_by_direct_absorption_percent": 4.4}, "structure": {"cell": {"a": 6.355, "c": 6.947}, "sites": [["Tl", "1a", 0, 0, 0], ["Mn", "1d", "1/3", "2/3", 0.5], ["Cr", "1f", "2/3", "1/3", 0.5], ["Cl", "6l", 0.3771, 0.0199, 0.3018]], "relaxed_in": "r²SCAN+U+rVV10 (U = 1.7 eV on Mn and 1 eV on Cr)", "starting_structure": "a calculated one from the Alexandria database"}, "ground_state": {"method": "r²SCAN+U+rVV10", "program": "dft", "energy_above_hull_meV_per_atom": 35, "magnetic_order": "ferromagnetic", "kind_of_order_is_decided_in_this_method": false}, "notes_on_the_results": {"notes": ["Every transition is moved up by 0.94 eV, which makes the least direct gap 2.80 eV, as in HSE06. The band gap in HSE06 is 2.74 eV, and without phonons nothing is absorbed between the two.", "The transition across r²SCAN+U+rVV10's least direct gap, at a point near k = (0.34, 0.33, 0.28), is weak: its Kane energy 2|p|²/m is 0.03 eV, as a mean over polarisations (0.04 across c and 0.00 along c). The first transition at that point whose mean Kane energy is 1 eV or more lies 2.40 eV higher.", "Some polarisation reaches 1 per μm at 3.00 eV, and at 3.09 eV all of them do, a spread of 0.10 eV. By axis, it is first reached at 3.09 eV across c and 3.00 eV along c.", "Up to 10 eV, the mean ε₂, smoothed by 0.1 eV, has 6 peaks, of which the lowest in energy and the most prominent are 0.53 at 3.3 eV, 2.5 at 5.3 eV, 3.3 at 6.2 eV and 3.9 at 7.0 eV.", "Sunlight (AM1.5G) offers 3.7 mA/cm² above the band gap of 2.74 eV, of which a film 500 nm thick on a mirror, with no reflection at its front, absorbs 2.0 by direct transitions. With only the radiative loss of a perfect absorber with that gap, a film's efficiency would be 4.4%.", "The remaining notes are on the crystal's structure and ground state.", "The magnetic order is undecided, since the lowest states are too close to rank with confidence.", "The gap depends on the order: in r²SCAN+U+rVV10 and on the same k-points, another state, with opposed spins and no net moment, has a gap that is 0.22 eV wider."]}, "run_times": {"this_property": ["HSE06 single point with band energies (9 atoms, 48 k-points, bands at 6 k-points, spin-polarised): 87 s on 16 vCPUs (Intel Xeon).", "r²SCAN+U+rVV10 single point with independent-particle optics (9 atoms, 192 k-points, 100 bands, k·p interpolation between the k-points, spin-polarised): 2.2 min on 4 vCPUs (Intel Xeon).", "r²SCAN+U+rVV10 single point with independent-particle optics (9 atoms, 192 k-points, 1 k-point for the optics, 27 empty bands, spin-polarised): 26 s on 16 vCPUs (AMD EPYC).", "Together these used 39 vCPU-minutes."]}}